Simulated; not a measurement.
{"formula": "LaOCl", "space_group": "P4/nmm", "property": "relaxed structure and ground state", "method": {"name": "BEEF-vdW", "program": "VASP 6.6.1", "in_general": "The crystal is relaxed with density functional theory in VASP, a plane-wave PAW code, using BEEF-vdW, a nonlocal van der Waals functional that was trained on molecules, solids and surfaces, with spin. DFT starts from a learned potential's guess (PET-MAD or PET-OMat) where that lies near the starting structure, and from the starting structure too where the guess goes far. A few collinear magnetic orders are tried wherever a moment survives, and the relaxation keeps the starting symmetry unless such an order lowers it. All this is at 0 K, for perfectly ordered crystals, without zero-point energy, spin–orbit coupling or a Hubbard U. VASP gives the energies, forces and stresses, and our own optimiser moves the atoms and the cell, with the stress corrected for the finite cutoff."}, "structure": {"origin_choice": 2, "cell": {"a": 4.148, "c": 7.036}, "sites": [["La", "2c", 0.25, 0.25, 0.173], ["O", "2a", 0.75, 0.25, 0], ["Cl", "2c", 0.25, 0.25, 0.6325]], "relaxed_in": "BEEF-vdW", "starting_structure": "a measured one from the Crystallography Open Database", "before_relaxation": {"space_group": "P4/nmm", "origin_choice": 2, "cell": {"a": 4.12, "c": 6.883}, "sites": [["La", "2c", 0.25, 0.25, 0.1756], ["O", "2a", 0.75, 0.25, 0], ["Cl", "2c", 0.25, 0.25, 0.6299]]}}, "values": {"volume_Å3_per_atom": 20.18, "density_g_per_cm3": 5.22, "formation_energy_eV_per_atom": -3.275, "band_gap_eV": 4.0, "least_direct_gap_eV": 4.0, "magnetic_order": "none"}, "measured": ["Measured at 293 K: a = 4.120 Å and c = 6.883 Å (Maslen et al., Acta Crystallographica B, 1996; COD 2101549). The relaxed volume is 3.6% larger. In the measured cell, the relaxed fractional coordinates put every atom within 0.02 Å of its measured place."], "notes_on_the_results": {"notes": ["Relaxed LaOCl: space group P4/nmm, 6 atoms in the primitive cell, 20.18 Å³ per atom, 5.22 g/cm³", "Neighbours: La has 4 O at 2.40 Å and 5 Cl (1 at 3.23 and 4 at 3.24 Å) [1 more Cl at 3.80 Å]. O has 4 La at 2.40 Å. Cl has 5 La (1 at 3.23 and 4 at 3.24 Å). The shortest La–La distance is 3.81 Å.", "Formation energy: −3.275 eV per atom, from double hcp La (space group P6_3/mmc), O₂ molecules and Cl₂ molecules.", "Magnetism: no moments survive from a start with parallel spins.", "Band gap (BEEF-vdW): 4.00 eV, direct, at Γ."]}, "run_times": {"this_calculation": ["VASP, BEEF-vdW single point, 2 runs (6 atoms): 49 s (150 k-points) and 2.0 min (75 k-points, spin-polarised, light settings) on 16 vCPUs (AMD EPYC).", "The learned potential PET-OMat, finite-difference Hessian to precondition DFT's relaxation (6 atoms): 10 s on 4 vCPUs (AMD EPYC).", "VASP, BEEF-vdW relaxation (6 atoms, 75 k-points, 3 steps): 94 s on 16 vCPUs (AMD EPYC).", "VASP, BEEF-vdW single point with band energies (6 atoms, 72 k-points, bands at 90 k-points): 51 s on 16 vCPUs (Intel Xeon).", "Together these used 84 vCPU-minutes."]}}